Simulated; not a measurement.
{"formula": "C7H6ClN5Zn", "space_group": "Cc", "property": "band gap", "method": {"name": "HSE06, without phonons or spin–orbit coupling, but for the values that name the coupling", "program": "dft", "known_error": "In our tests on ten ionic halides to which it gave 4 to 6 eV, HSE06 was 1.1 to 2.6 eV narrower than the measured band gap."}, "structure": {"cell": {"a": 7.047, "b": 15.741, "c": 8.455, "beta": 101.37}, "sites": [["Zn", "4a", 0.0004, 0.1394, 0.0019], ["C", "4a", 0.049, 0.4838, 0.6748], ["C", "4a", 0.0897, 0.4304, 0.1629], ["C", "4a", 0.1709, 0.4249, 0.6259], ["C", "4a", 0.2518, 0.4057, 0.1034], ["C", "4a", 0.2589, 0.2608, 0.2231], ["C", "4a", 0.3082, 0.3138, 0.0916], ["C", "4a", 0.3667, 0.4688, 0.056], ["N", "4a", 0.1327, 0.1652, 0.353], ["N", "4a", 0.1385, 0.1948, 0.2042], ["N", "4a", 0.2442, 0.2116, 0.4582], ["N", "4a", 0.326, 0.2722, 0.3805], ["N", "4a", 0.3265, 0.4485, 0.567], ["H", "4a", -0.0053, 0.3836, 0.2006], ["H", "4a", 0.1454, 0.3571, 0.6315], ["H", "4a", 0.2381, 0.2865, 0.9756], ["H", "4a", 0.4641, 0.3104, 0.0963], ["H", "4a", 0.4236, 0.0366, 0.2209], ["H", "4a", 0.4941, 0.4531, 0.0078], ["Cl", "4a", 0.2102, 0.0928, 0.8616]], "relaxed_in": "r²SCAN+rVV10", "starting_structure": "a measured one from the Crystallography Open Database"}, "values": {"band_gap_eV": 4.56, "gap_type": "direct", "valence_top_at": "Γ", "conduction_bottom_at": "Γ", "least_direct_gap_eV": 4.56, "band_gap_with_spin_orbit_eV": 4.55}, "ground_state": {"method": "r²SCAN+rVV10", "program": "dft", "energy_above_hull_meV_per_atom": 230, "band_gap_eV": 3.7, "magnetic_order": "none"}, "notes_on_the_results": {"notes": ["The gap with spin–orbit coupling is HSE06's, less the 0.01 eV that the coupling takes from the gap in r²SCAN on this structure."]}, "run_times": {"this_property": ["HSE06 single point with band energies (40 atoms, 12 k-points, bands at 4 k-points): 42 s on 16 vCPUs (AMD EPYC).", "r²SCAN single point (40 atoms, 24 k-points): 21 s on 4 vCPUs (AMD EPYC).", "r²SCAN single point (40 atoms, 96 k-points): 28 s on 16 vCPUs (AMD EPYC).", "r²SCAN single point with band energies, 2 runs (40 atoms, 24 k-points): 13 s (bands at 5 k-points) and 24 s (bands at 66 k-points) on 16 vCPUs (AMD EPYC).", "r²SCAN+SOC single point with band energies (40 atoms, 24 k-points, with a search for the band edges over many further k-points): 79 s on 16 vCPUs (AMD EPYC).", "Together these used 51 vCPU-minutes.", "Of these, the runs added for a study of the band edges with spin–orbit coupling (methods run: r²SCAN, r²SCAN+SOC) used 40 vCPU-minutes.", "A calculation may also rest on runs that weren't added for it."]}}